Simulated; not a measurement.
{"formula": "Zr6SnSb2", "space_group": "P-62m", "property": "plasma frequency and Fermi velocity", "method": {"name": "r²SCAN", "program": "The DFT code and BoltzTraP2 26.3.1", "known_error": "In our tests on 28 metals, its plasma frequencies missed the measured ones by 13% in the median and were mostly too high, most of all in the magnets Fe and FeSn, at 1.7 and 2.6 times the measured."}, "notes": ["BoltzTraP2 interpolated the bands from 108 irreducible k-points. The sums over the Fermi surface are at 300 K, without spin–orbit coupling. The plasma frequency is Drude's, unscreened. All electrons are taken to have one mean free path λ, which isn't calculated. Correlations that make electrons heavier are left out."], "structure": {"cell": {"a": 7.681, "c": 4.041}, "sites": [["Zr", "3f", 0.407, 0, 0], ["Zr", "3g", 0.7441, 0, 0.5], ["Sn", "1a", 0, 0, 0], ["Sb", "2d", "1/3", "2/3", 0.5]], "relaxed_in": "r²SCAN", "starting_structure": "a calculated one from the Open Quantum Materials Database"}, "values": {"plasma_frequency_eV": 1.61, "rms_fermi_velocity_1e5_m_per_s": 2.95, "resistivity_times_mean_free_path_1e-16_ohm_m2": 58.9, "lowest_plasma_frequency_eV": 1.59, "highest_plasma_frequency_eV": 1.65, "resistivity_times_mean_free_path_along_best_axis_1e-16_ohm_m2": 56.7, "resistivity_times_mean_free_path_along_worst_axis_1e-16_ohm_m2": 60.0}, "ground_state": {"method": "r²SCAN", "program": "dft", "energy_above_hull_meV_per_atom": 23, "magnetic_order": "none"}, "notes_on_the_results": {"notes": ["The plasma frequency is 1.59 eV in the ab plane and 1.65 along c, with a root mean square of 1.61. On their own k-mesh, these sums have 0.26 states per eV and atom at the Fermi level.", "The resistivity times λ is 60.0 × 10⁻¹⁶ Ω m² in the ab plane and 56.7 along c, with a harmonic mean of 58.9."]}, "run_times": {"this_property": ["r²SCAN single point with band energies (9 atoms, 250 k-points, bands at 49 k-points): 21 s on 4 vCPUs (AMD EPYC).", "r²SCAN single point with band energies, 2 runs (9 atoms, 250 k-points): 10 s (bands at 108 k-points) and 26 s (bands at 320 k-points) on 16 vCPUs (AMD EPYC).", "BoltzTraP2, band interpolation and Boltzmann transport, 2 runs (9 atoms, 7 bands): 3 s (49 irreducible k-points) and 4 s (108 irreducible k-points) on 4 vCPUs (AMD EPYC).", "Together these used 11 vCPU-minutes."]}}